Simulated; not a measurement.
{"formula": "Rb3Sc2USe6", "space_group": "C2/m", "property": "band gap", "method": {"name": "HSE06, without phonons or spin–orbit coupling", "program": "dft", "known_error": "We have no test on such magnets, and in our tests on four magnetic dioxides of actinides HSE06 missed the measured gap by 0.3 eV on average."}, "notes": ["The least direct gap is taken within one spin.", "HSE06's band edges were sought on its k-mesh, at points where the ground state's bands lie at or near their edges, and where its own levels pointed to a narrower gap. So a place that symmetry doesn't fix is usually taken from those bands, and is only rough.", "HSE06 with spin–orbit coupling isn't set up here for magnets.", "Spin–orbit coupling, which is left out, splits a partly filled f shell, and may change this gap markedly.", "Coordinates of k are in the reciprocal axes of the conventional cell.", "The remaining notes are on the crystal's structure and ground state.", "A partly filled 5f shell has several states in r²SCAN, and a calculation can end in one that is up to 0.1 eV per atom above the lowest, with another gap and another ranking of the magnetic orders.", "The ground state's moments on uranium are the spins alone, without the orbital moments that spin–orbit coupling brings. The real moments on uranium, and their order, may be quite different, or they may vanish.", "r²SCAN puts the filled 5f levels of uranium too high and the empty ones too low, so the real gap may be much wider than r²SCAN's.", "r²SCAN+rVV10 can choose the wrong magnetic order, or give one to a crystal that really has none."], "caution": "The crystal's structure or ground state is in some doubt; see the notes after the results.", "structure": {"cell": {"a": 7.114, "b": 12.321, "c": 8.231, "beta": 106.79}, "sites": [["Rb", "2a", 0, 0, 0], ["Rb", "4g", 0, 0.3371, 0], ["Sc", "4h", 0, 0.1671, 0.5], ["U", "2d", 0, 0.5, 0.5], ["Se", "4i", 0.2127, 0, 0.6912], ["Se", "8j", 0.2399, 0.3245, 0.6928]], "relaxed_in": "r²SCAN+rVV10", "starting_structure": "a calculated one from the Alexandria database"}, "values": {"band_gap_eV": 0.88, "gap_type": "indirect", "valence_top_at": "near k = (0.33, 1, −0.42)", "conduction_bottom_at": "zone-boundary point k = (0, 1, 0)", "least_direct_gap_eV": 0.96, "least_direct_gap_at": "zone-boundary point k = (0, 1, 0)", "band_gap_with_spin_orbit_eV": null}, "ground_state": {"method": "r²SCAN+rVV10", "program": "dft", "energy_above_hull_meV_per_atom": 12, "band_gap_eV": 0.06, "magnetic_order": "ferromagnetic", "kind_of_order_is_decided_in_this_method": false}, "notes_on_the_results": {"notes": ["Both edges belong to the majority spin.", "The remaining notes are on the crystal's structure and ground state.", "The magnetic order is undecided, since the lowest states are too close to rank with confidence.", "The gap depends on the order: in r²SCAN+rVV10 and on the same k-points, another state, with opposed spins and no net moment, has a gap of 0.28 eV."]}, "run_times": {"this_property": ["HSE06 single point with band energies, 3 runs (12 atoms, 3×3×3 k-mesh, spin-polarised): from 8.2 min (bands at 8 k-points) to 12 min (bands at 7 k-points) on 16 vCPUs (Intel Xeon), summing to 30 min.", "PBEsol+U single point, 2 runs (12 atoms, 8 k-points, spin-polarised): 23 to 49 s each on 4 vCPUs (Intel Xeon).", "PBEsol+U search for the lowest filling of the orbitals (12 atoms, 8 k-points, spin-polarised, light settings): 3.1 min on 4 vCPUs (Intel Xeon).", "Together these used 8.4 vCPU-hours."]}}